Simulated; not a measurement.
{"material": "amorphous Si₁O₀.₄₄N₁.₀₄ on Ge", "family": "amorphous insulators on silicon, germanium and other cubic channels", "design": {"channel": "Ge", "host": "Si", "guest": "Si", "share": 0.4, "nitrogen": 0.7}, "what": "band alignment of amorphous Si₁O₀.₄₄N₁.₀₄ and Ge(001), as the mean of 10 stacks", "method": "A stack is periodic, with two abrupt interfaces on Ge(001), and has no native oxide, interlayer, hydrogen or fixed charge. The insulator has just enough extra anions to take the electrons of the faces' cut bonds. The insulator was melted and quenched between the faces by the learned potential PET-MAD, with every mass set to 25 u, under restraints that keep the channel whole, its back bonds free of anions, the anions apart and the film unpolarised. Then r²SCAN relaxed it for up to about eight steps at one k-point, with the channel's inner planes held, and lined up the two sides by the potentials at their atoms. The insulator's edges are medians over 5 cells of the glass alone, which PET-MAD quenched and r²SCAN relaxed. They are from PBE0 with 1/ε∞ of exact exchange, in one snapshot of PET-MAD's zero-point and 300 K vibrations. The channel's edges are HSE06's at r²SCAN's lattice, with the valence edge raised as spin–orbit coupling raises r²SCAN's. The code is our DFT code, but for the channel's lattice and spin–orbit shift and the glass's ε∞, which are VASP's. The optical permittivity is from r²SCAN in VASP.", "check_against_measurements": {"summary": "This method failed its check, against internal photoemission from one group on 12 channels and photoemission from seven groups on silicon. Between channels, a change in the insulator's conduction edge over the channel's valence edge was 0.68 eV off (root mean square), where 0.5 was allowed and predicting no change gives 0.70. A change of insulator was 0.69 eV off for electrons, against 0.64, and 0.87 for holes, against 0.92. Without silica, both were about twice as far off as predicting no change. Against internal photoemission, the conduction edges of insulators other than silica lay 0.5 eV too low on silicon, on average, and 0.5 eV too high on germanium. Barriers for holes were 0.7 eV too high on average, and Al₂O₃'s and HfO₂'s on silicon 0.9 to 2.3 eV too high. Nine of the alloy channels weren't compared, SiGe among them. The channel's gap, which the barrier for electrons subtracts, is unchecked, as are the density, the permittivity and the bonds.", "properties": {}}, "caveats": ["The potential feels no long-range field, and it sets where the ions near the interface end up, and so the interface's dipole. Melting eight pairs again in r²SCAN moved their mean barriers by up to 0.7 eV, and the standard errors leave that out.", "A stack has a gap if r²SCAN gives it over 0.3 eV at its one k-point. The others are averaged in, and the mean is unsound if they are the majority.", "By our own rule, a cell is partly crystallised if its cations' strongest Bragg peak is over half a perfect crystal's. Glassy ones have 0.15 to 0.4 of it, and some lie between.", "The hybrid's gaps of these glasses can miss those of real films by about 2 eV either way. Silica's is 9.9 eV against a measured 8.9 (Afanas'ev and Stesmans, 2000)."], "percent_of_stacks_with_a_gap": 10.0, "channel_gap_ev": 0.618, "values": {"electron_barrier_ev": null, "hole_barrier_ev": null, "insulator_gap_ev": 5.788, "density_g_cm3": 2.609, "optical_permittivity": 3.225}, "standard_errors_of_sampling": {"electron_barrier_ev": 0.216, "hole_barrier_ev": 0.073, "insulator_gap_ev": 0.233, "density_g_cm3": 0.05, "optical_permittivity": 0.064}, "standard_deviation_between_stacks_ev": 0.202, "with_the_glass_edges_from": {"r2scan": {"electron_barrier_ev": null, "hole_barrier_ev": null}, "hse06": {"electron_barrier_ev": null, "hole_barrier_ev": null}, "dielectric_dependent_pbe0_at_rest": {"electron_barrier_ev": null, "hole_barrier_ev": null}}, "partly_crystallised_but_counted_with_the_rest": {"stacks": "0 of 10", "cells_of_the_glass": "0 of 5"}, "definitions": "The barrier for holes is the channel's valence edge less the insulator's, and that for electrons is the insulator's conduction edge less the channel's. By our own rule, the glass's valence edge passes over one filled level for every 20 anions, which in oxides usually puts it 0.2 to 0.7 eV under the highest, and with nitrogen can put it further. Its conduction edge passes over up to as many empty levels that are spread over fewer than ten atoms.", "notes_on_the_results": {"why_null": "Most of this design's stacks have no gap, so charge can cross their interfaces and pin the line-up. The mean barriers are left null, as are those of each stack with no gap."}, "run_times": ["r²SCAN and HSE06 on the channel's crystal in our DFT code (8 atoms): 44 s on 16 vCPUs (Intel Xeon).", "melt, quench and vibrations of the glass with PET-MAD, 6 runs (129 atoms): 2,822 to 3,154 s each on 4 vCPUs (AMD EPYC).", "r²SCAN relaxation of the glass in our DFT code, 5 runs (129 atoms): 83 to 142 s each on 16 vCPUs (AMD EPYC, Intel Xeon).", "levels of the glass in our DFT code, once with HSE06 and twice with dielectric-dependent PBE0, 5 runs (129 atoms): 141 to 441 s each on 16 vCPUs (AMD EPYC, Intel Xeon).", "r²SCAN relaxation of the glass in our DFT code, with no result: 363 s on 16 vCPUs (Intel Xeon).", "melt and quench of the insulator on the channel with PET-MAD, 10 runs (261 atoms): 1,323 to 1,493 s each on 16 vCPUs (AMD EPYC).", "r²SCAN relaxation of the stack in our DFT code, 10 runs (261 atoms): 230 to 842 s each on 16 vCPUs (AMD EPYC, Intel Xeon)."]}